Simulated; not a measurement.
{"formula": "Mg2InVO6", "space_group": "R3", "property": "piezoelectric response", "method": {"name": "r²SCAN, from the Berry phases and stresses of strained cells, the Born charges and the vibrations at Γ, at 0 K", "program": "dft", "known_error": "In our tests of r²SCAN on three crystals like wurtzite, d₃₃ was 2 to 20% from the measured one, and a soft crystal's coefficients, or those whose electrons' and atoms' parts largely cancel, can be much further off."}, "notes": ["The coefficients are the independent ones of one domain, in Voigt's notation, with x along a and y in the plane of a and b. e is for a held strain, and d for a free crystal. Both change sign in the inverted crystal.", "The remaining notes are on the crystal's structure and ground state.", "In our tests on thirteen oxides of pentavalent V, the gap in r²SCAN was from 13% narrower than the measured one to 30% wider, and more often wider."], "values": {"largest_longitudinal_e_C_per_m2": 2.32, "largest_longitudinal_d_pC_per_N": 17.6, "largest_shear_d_pC_per_N": 34.1, "size_of_hydrostatic_d_pC_per_N": 7.0, "largest_longitudinal_g_mV_m_per_N": 81.4, "largest_thickness_coupling_k2_percent": 11.7, "largest_shear_thickness_coupling_k2_percent": 25.9, "largest_clamped_film_e31f_C_per_m2": 1.95, "largest_harvesting_figure_GPa": 19.6, "e_C_per_m2": {"e11": -0.69, "e14": 0.28, "e15": 1.57, "e22": 0.59, "e31": 0.99, "e33": 1.24}, "d_pC_per_N": {"d11": -3.9, "d14": 8.8, "d15": 29.8, "d22": 7.2, "d31": 1.7, "d33": 3.6}, "elastic_constants_GPa": {"C11": 278, "C12": 119, "C13": 85.8, "C33": 262, "C44": 58.6, "C14": 16.4, "C15": -7.4}}, "structure": {"cell": {"a": 5.16, "c": 13.819}, "sites": [["Mg", "3a", 0, 0, 0], ["Mg", "3a", 0, 0, 0.4955], ["In", "3a", 0, 0, 0.7158], ["V", "3a", 0, 0, 0.2069], ["O", "9b", 0.0104, 0.3711, 0.9304], ["O", "9b", 0.0117, 0.7209, 0.1054]], "relaxed_in": "r²SCAN", "starting_structure": "a calculated one from the Alexandria database"}, "ground_state": {"method": "r²SCAN", "program": "dft", "energy_above_hull_meV_per_atom": 102, "magnetic_order": "none"}, "notes_on_the_results": {"notes": ["The longitudinal e is largest in size along (x, y, z) = (0.23, 0.79, 0.57), at +2.32 C/m². Of that, +0.12 comes from the electrons with the atoms held, and +2.20 from the atoms' shifts.", "A plate's most nearly longitudinal thickness vibration has a coupling k² of up to 11.7%, with the plate's normal along (x, y, z) = (0.14, 0.79, 0.60). Along it, the static permittivity with the cell held is 19.2, and the stiffness against stretching is 228 GPa. A shear thickness vibration's k² is up to 25.9%, with the normal along (x, y, z) = (0.59, 0.81, −0.03). Its motion is along (x, y, z) = (−0.36, 0.19, 0.91), with an e of 1.72 C/m² in size and a stiffness at zero field of 52.5 GPa. The static permittivity along that normal is 18.2.", "In a film that its substrate holds in the plane, the transverse coefficient e₃₁,f, which is the charge on its faces for a stretch in the plane, is up to 1.95 C/m² in size, with the film's normal along (x, y, z) = (0.00, 0.91, 0.42). With that normal, e₃₁,f is −1.95 C/m² for a stretch along (x, y, z) = (0.58, −0.34, 0.74), against −0.91 for one across that. Of the −1.95, −0.03 comes from the electrons with the atoms held, and −1.92 from the atoms' shifts. The harvesting figure e₃₁,f²/ε is up to 19.6 GPa, with the normal along (x, y, z) = (0.00, 0.90, 0.43), where e₃₁,f is 1.94 C/m² in size and the film's relative permittivity is 21.9.", "In size, the largest longitudinal d is 17.6 pC/N, along (x, y, z) = (0.14, 0.85, 0.50). The largest voltage coefficient g of a plate with electrodes on its faces, which is d over the free crystal's permittivity, both along its normal, is 81.4 mV m/N, along (x, y, z) = (0.14, 0.84, 0.53). The largest shear coefficient of any cut is 34.1 pC/N in size, with the field along (x, y, z) = (0.65, 0.76, 0.04), and the shear in a plane that contains the field. The hydrostatic coefficient, which is the polarisation that an equal pressure on all sides gives, is 7.0 pC/N in size. For a field along the polar axis, in whichever sense gives the larger result, the least of the three principal strain coefficients is 1.7 pC/N, so the crystal swells in every direction."]}, "run_times": {"this_property": ["r²SCAN DFPT Γ-point phonons, permittivity and Born charges with their ground state (10 atoms, 162 k-points, further k-points of its own for the field's response): 28 s on 16 vCPUs (Intel Xeon).", "r²SCAN single point with Berry-phase polarisation, 5 runs (10 atoms, 5×5×5 k-mesh): 17 to 31 s each on 4 vCPUs (Intel Xeon), summing to 2.3 min.", "Together these used 17 vCPU-minutes."]}}